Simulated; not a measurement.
{"what": "The passage of one H₂ molecule from the gas through graphene with a six-atom hole (one ring) whose 6 rim atoms each carry one H.", "series": ["Gases through graphene with a six-atom hole (one ring) whose 6 rim atoms each carry one H (the gas changes)", "H₂ through openings in graphene (the opening changes)", "H₂ through sheets with a six-atom hole (one ring) whose 6 rim atoms each carry one H (the sheet changes)"], "method": "Plane-wave PAW DFT in VASP 6.6.1, with Gaussian smearing of 0.05 eV, and a correction of the energy for the cell's dipole. Structures, and every value that names no other method, are from r²SCAN+rVV10 on a shifted 2×2 k-mesh, at its own lattice constant. Structures, paths and vibrations are on quicker settings (450 eV, coarser grids and softer datasets), and the values under energies are single points at 500 eV. At each minimum and top the next lower total moment was tried too. So was the next higher, if the free guest and the empty sheet have that much, if moments were opposed, or if the gap for turning a spin was under 1.2 eV. Where a low-lying state had two or more unpaired electrons on separate atoms, one start with those opposed was tried as well. The values of HSE06+D3(BJ), rev-vdW-DF2, RPBE+D3(0) are single points at those structures, from r²SCAN+rVV10's lowest spin state and any of another total within 0.4 eV, and not their own minima or saddles. D3 is added by the library dftd3, with no three-body term. Each value under energies includes the change that r²SCAN+rVV10 gave on a shifted 4×4 k-mesh. The periodic cell is neutral, with one guest, and the sheet free-standing, with no substrate or field. Spin is collinear, with no spin–orbit coupling. Energies are static, with no zero-point or thermal terms, except where they say so.", "search": "The learned potential PET-MAD-S 1.6 proposed the structures. It relaxed the gas from 36 random places and turns within the sheet, each at a fixed height and within 3.0 Å of the defect's middle, and from ten above it. From 1 of the lowest of those in which the gas and the sheet stayed whole, it pulled the gas out to both sides, which gave 1 whole way through. r²SCAN+rVV10 followed the lowest from end to end, by our own optimiser: each image was relaxed across the path, with a spring to its proposed place, and the saddles of any highest humps were then converged with no spring. A saddle's order was tested only in the gas's own vibrations. Minima were relaxed in r²SCAN+rVV10 with every atom free and the cell fixed. No way was tried on which the gas comes out in pieces or changes atoms with the sheet, and reactions weren't searched for, so a lower route or minimum may exist.", "lab_check": "This kind missed four of its five marks against measurements, in r²SCAN+rVV10, one of them only for want of two rates. The barriers out of bilayer silica's cage for Ar, Kr and Xe are 1% under, 11% over and 22% over those that we infer from release temperatures on Ru (Zhong et al., Adv. Funct. Mater. 29, 1806583), so their rise from Ar to Xe is 57% too steep. Ten wells on graphene are 19% deeper in all than values scaled from graphite's, and neon's twice as deep. Three wells' heights are within 4%. Of twelve measured limits on rates through perfect sheets, ten are met, and for two we have no rate. We found no measured barrier for a known vacancy, boundary or hole, so those are unchecked.", "known_errors": "The search can miss a lower path or minimum. Eight random cases were searched again, harder and from another seed: seven gave the same within 2 meV, and one a top 16% higher. In cells 1.8 times as large, three cases on graphene and h-BN had tops and wells within 7%. The other functionals are at the main one's lattice constant, so part of their spread is strain. In graphene and h-BN, RPBE gains about 0.8 eV for each Å by which the sheet's bonds lengthen in all, which can be most of a low barrier, and rev-vdW-DF2 a third of that. On the chalcogenides that turns the relaxations' noise into up to 0.01 eV, or all of helium's well. ", "definitions": "Energies count from the free, relaxed gas and the empty sheet, unless they say otherwise. The path runs from above the sheet to below it. A height is that of the gas's centre of mass over the sheet's middle plane, as that lies about the opening. A well is a minimum in which the gas is whole, and none of its atoms lies within 1.2 times their covalent radii's sum of one of the sheet's. A minimum that fails that test counts as bonded, but for a noble gas's. The energy that is simply called the well's is that of the lowest before the path's first hump, or where the faces are alike, of any deeper one after its last, whose mirror image would come first. One within the opening is any between the first and last humps, and can lie outside the sheet. The contacts are the shortest, and the tightest for the atoms' covalent radii, and needn't be whole shells. An element's widening is the mean move, away from the gas and within the sheet's plane, of its atom that is nearest to the gas and any up to 0.3 Å further. A tilt is the angle of the molecule's axis from the upward normal.", "empty_sheet": {"cell": "C66H6", "lattice_constant_A": 2.456, "faces_are_alike": true, "widest_straight_channel_radius_to_the_nuclei_A": 1.81, "buckling_A": 0.01, "cell_moment_muB": 0, "about": "It was relaxed from the lowest form that an earlier search, in our DFT code, had found from starts near the plain cut. One whose atoms have hopped to other sites could be lower.", "largest_move_as_the_opening_relaxed_A": 0.12}, "free_gas": {"bonds_A": ["H–H 0.742"], "moment_muB": 0}, "energies": {"top_over_the_free_gas_eV": {"r²SCAN+rVV10": 0.56, "HSE06+D3(BJ)": 0.55, "rev-vdW-DF2": 0.62, "RPBE+D3(0)": 0.54}, "well_over_the_free_gas_eV": {"r²SCAN+rVV10": -0.074, "HSE06+D3(BJ)": -0.083, "rev-vdW-DF2": -0.068, "RPBE+D3(0)": -0.093}, "top_over_the_well_eV": {"r²SCAN+rVV10": 0.64, "HSE06+D3(BJ)": 0.63, "rev-vdW-DF2": 0.69, "RPBE+D3(0)": 0.63}}, "agreement": {"top_over_the_free_gas": "The 4 functionals span 0.080 eV (14% of r²SCAN+rVV10's value), and agree on the sign.", "well_over_the_free_gas": "The 4 functionals span 0.025 eV (34% of r²SCAN+rVV10's value), and agree on the sign."}, "the_gas's_vibrations_per_cm": {"about": "Harmonic, with the sheet held still, and negative where imaginary. Those under about 100 are within the noise.", "free": [4417], "at_the_top": [448, 511, 672, 720, 4467], "along_the_path": -378}, "what_zero_point_energy_would_add_to_the_top_eV": 0.149, "rates": {"about": "Passages a second through one opening, from the gas at 1 bar, by harmonic transition-state theory with no tunnelling: the prefactor times exp(−top/kT). The prefactor has the ideal gas's free energy, and its vibrations and zero-point energy, free and at the top, with the sheet held still and soft or imaginary modes taken as at least 50 cm⁻¹. It counts one saddle, however many alike there are, and assumes that the opening is empty, so it's rough, by a factor of ten or more. A method whose rate would exceed that at which the gas arrives at the channel is left out.", "at_25_C": {"the_gas's_entropy_J_per_mol_K": 130, "log10_of_arrivals_per_s": 9.0, "log10_of_the_prefactor_per_s": 5.1, "log10_of_the_rate_per_s": {"r²SCAN+rVV10": -4.4, "HSE06+D3(BJ)": -4.2, "rev-vdW-DF2": -5.4, "RPBE+D3(0)": -4.0}, "spread_in_decades": 1.4}, "at_400_C": {"the_gas's_entropy_J_per_mol_K": 154, "log10_of_arrivals_per_s": 8.9, "log10_of_the_prefactor_per_s": 6.1, "log10_of_the_rate_per_s": {"r²SCAN+rVV10": 1.9, "HSE06+D3(BJ)": 2.0, "rev-vdW-DF2": 1.5, "RPBE+D3(0)": 2.1}, "spread_in_decades": 0.6}}, "well_before_the_top": {"height_A": 2.14, "from_the_axis_A": 0.03, "tilt_degrees": 87, "own_bonds_A": ["H–H 0.744"], "closest_contacts_A": ["H to H 2.59", "H to H 2.62", "H to H 2.63", "H to H 2.67", "H to H 2.77", "H to H 2.77"], "bader_charge_e": 0.0, "largest_move_of_a_sheet_atom_A": 0.03, "cell_moment_muB": 0}, "top_of_the_path": {"height_A": 0.0, "from_the_axis_A": 0.0, "tilt_degrees": 27, "own_bonds_A": ["H–H 0.738"], "closest_contacts_A": ["H to H 1.86", "H to H 1.86", "H to H 1.89", "H to H 1.89", "H to H 1.89", "H to H 1.89"], "bader_charge_e": 0.02, "widening_A": {"H": 0.03}, "largest_move_of_a_sheet_atom_A": 0.58, "cell_moment_muB": 0, "energy_of_deforming_the_sheet_alone_eV": 0.08}, "path": {"about": "In r²SCAN+rVV10 on the quicker settings and the coarser mesh, with the smearing's entropy. Here energies count from the first image, in which the gas is already near the sheet, at about -0.03 eV from the free gas. The images include the saddles that were climbed. The others are only roughly relaxed, on springs, and can lie a few per cent over those. Of two humps that mirror each other only one was climbed.", "images_height_A": [3.23, 2.72, 2.21, 1.68, 1.25, 0.78, 0.0, -0.75, -1.22, -1.69, -2.21, -2.72, -3.23], "images_eV": [0.0, -0.02, -0.04, -0.01, 0.13, 0.35, 0.59, 0.36, 0.13, -0.01, -0.04, -0.02, 0.0], "images_tilt_degrees": [69, 71, 79, 79, 44, 11, 27, 11, 52, 76, 74, 73, 69], "saddles": [{"height_A": 0.0, "eV": 0.59}]}, "structures": {"about": "Cartesian positions in Å, from r²SCAN+rVV10, of the guest and then of 24 of the sheet's atoms about its way.", "cell": [[14.737, 0.0, 0.0], [-7.368, 12.762, 0.0], [0.0, 0.0, 14.0]], "empty": ["C -1.22 3.56 0.00", "C 0.00 2.89 0.00", "C 2.47 -2.83 0.00", "C 2.50 -1.45 0.00", "C 2.50 1.45 0.00", "C 3.69 0.72 0.00", "C 1.22 3.56 0.00", "C 2.47 2.83 0.00", "C 3.69 -0.72 0.00", "C -3.69 0.72 0.00", "C -2.47 -2.83 0.00", "C -1.22 -3.56 0.00", "C -3.69 -0.72 0.00", "C -2.50 -1.45 0.00", "C -2.50 1.45 0.00", "C -2.47 2.83 0.00", "C 0.00 -2.89 0.00", "C 1.22 -3.56 0.00", "H -1.57 -0.91 0.00", "H -1.57 0.91 0.00", "H 0.00 1.81 0.00", "H 1.57 0.91 0.00", "H 1.57 -0.91 0.00", "H 0.00 -1.81 0.00"], "well_before_the_top": ["H 0.34 -0.09 2.15", "H -0.39 0.07 2.12", "C -1.22 3.56 0.00", "C 0.00 2.89 0.00", "C 2.47 -2.83 0.00", "C 2.50 -1.45 0.00", "C 2.50 1.45 0.00", "C 3.69 0.72 0.00", "C 1.22 3.56 0.00", "C 2.47 2.83 0.00", "C 3.69 -0.72 0.00", "C -3.69 0.72 -0.01", "C -2.47 -2.83 -0.01", "C -1.22 -3.56 0.00", "C -3.69 -0.72 -0.01", "C -2.50 -1.45 -0.02", "C -2.50 1.45 -0.02", "C -2.47 2.83 -0.01", "C 0.00 -2.89 0.00", "C 1.22 -3.56 0.00", "H -1.57 -0.91 -0.03", "H -1.57 0.91 -0.04", "H 0.00 1.81 0.01", "H 1.57 0.91 0.00", "H 1.57 -0.91 -0.01", "H 0.00 -1.81 0.00"], "top_of_the_path": ["H 0.16 0.05 0.33", "H -0.16 -0.05 -0.33", "C -1.22 3.56 0.01", "C 0.00 2.90 -0.13", "C 2.47 -2.84 -0.13", "C 2.51 -1.46 -0.29", "C 2.52 1.46 -0.41", "C 3.70 0.72 -0.32", "C 1.22 3.56 -0.19", "C 2.47 2.84 -0.27", "C 3.70 -0.73 -0.28", "C -3.69 0.73 0.28", "C -2.47 -2.84 0.27", "C -1.22 -3.56 0.19", "C -3.70 -0.72 0.32", "C -2.52 -1.46 0.41", "C -2.51 1.46 0.29", "C -2.47 2.84 0.13", "C 0.00 -2.90 0.13", "C 1.22 -3.56 -0.01", "H -1.60 -0.93 0.57", "H -1.59 0.94 0.42", "H -0.01 1.83 -0.19", "H 1.60 0.93 -0.58", "H 1.59 -0.94 -0.42", "H 0.01 -1.83 0.19"]}, "run_times": ["r²SCAN+rVV10 relaxations of the perfect sheet's unit in VASP, at eight lattice constants (2 atoms): 292 s on 8 vCPUs (AMD EPYC).", "r²SCAN+rVV10 relaxation in VASP, with any trials of other spin states, 5 runs (72 to 74 atoms): 449 to 1,242 s each on 16 vCPUs (AMD EPYC).", "r²SCAN+rVV10 relaxation in VASP, with any trials of other spin states (2 atoms): 126 s on 8 vCPUs (AMD EPYC).", "a search for resting places and paths, by the learned potential PET-MAD-S 1.6 (74 atoms): 337 s on 8 vCPUs (AMD EPYC).", "r²SCAN+rVV10 relaxation of one image across its path, in VASP, 14 runs (74 atoms): 235 to 728 s each on 16 vCPUs (AMD EPYC, Intel Xeon).", "r²SCAN+rVV10 search for a saddle in VASP, with the guest's vibrations and any trials of other spin states there (74 atoms): 1,511 s on 16 vCPUs (AMD EPYC).", "single points in VASP, with any trials of other spin states, by r²SCAN+rVV10, rev-vdW-DF2, RPBE+D3(0), 3 runs (72 to 74 atoms): 2,180 to 3,194 s each on 16 vCPUs (AMD EPYC).", "single points in VASP, with any trials of other spin states, by r²SCAN+rVV10, HSE06+D3(BJ), 3 runs (72 to 74 atoms): 1,112 to 2,032 s each on 32 vCPUs (AMD EPYC).", "single points in VASP, with any trials of other spin states, by r²SCAN+rVV10 (72 atoms): 450 s on 16 vCPUs (AMD EPYC).", "the guest's vibrations by finite differences, in r²SCAN+rVV10, in VASP (2 atoms): 444 s on 8 vCPUs (Intel Xeon).", "single points in VASP, with any trials of other spin states, by r²SCAN+rVV10, rev-vdW-DF2, RPBE+D3(0) (2 atoms): 145 s on 8 vCPUs (Intel Xeon).", "single points in VASP, with any trials of other spin states, by r²SCAN+rVV10, HSE06+D3(BJ) (2 atoms): 103 s on 8 vCPUs (Intel Xeon).", "single points in VASP, with any trials of other spin states, by r²SCAN+rVV10 (2 atoms): 59 s on 8 vCPUs (Intel Xeon)."]}